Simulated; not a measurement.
{"formula": "NaSr3BiO6", "space_group": "R-3c", "property": "relaxed structure and formation energy", "method": {"name": "r²SCAN", "program": "dft", "known_error": "On oxides and halides in our tests, it missed measured formation enthalpies by 0.07 eV per atom and volumes by 1% on average. Its competing phases and elements may have used any of our builds. Put on one zero, their energies agreed within 0.13 meV per atom in nine of ten, but about one magnetic run in fifty ended in another state."}, "notes": ["A learned potential took the relaxation's first steps, and DFT finished it. No distortion of lower symmetry was looked for, except any that an order of spins or orbitals brings, so the crystal may be unstable against one.", "The values with spin–orbit coupling rest on a further run, with no atom moved. All the others leave it out. In our tests on four compounds of Pb, formation energies lay 0.12 eV per atom below measured enthalpies on average without the coupling, and 0.03 below with it.", "The hull is built from a list of measured and predicted phases of these elements, in the same method. Most of those were relaxed by a learned potential and then loosely by DFT, which in a few left the potential's cell as it was.", "Without spin–orbit coupling, which lowers free atoms of Tl, Pb, Bi and Po, the cohesive energy is too high.", "The formation energy is relative to bcc Na, fcc Sr (ferromagnetic in r²SCAN, unlike the real metal; the moments lower that metal by about 8 meV per Sr atom), rhombohedral Bi and O₂ molecules.", "Our list of phases has no other structure of this formula, so none was compared.", "The gap in r²SCAN is typically 20 to 30% too narrow, by our tests."], "structure": {"cell": {"a": 9.955, "c": 11.739}, "sites": [["Na", "6a", 0, 0, 0.25], ["Sr", "18e", 0.3501, 0, 0.25], ["Bi", "6b", 0, 0, 0], ["O", "36f", 0.0297, 0.1868, 0.397]], "relaxed_in": "r²SCAN", "before_relaxation": {"source": "a calculated one from the Materials Project", "space_group": "R-3c", "cell": {"a": 10.092, "c": 11.899}, "sites": [["Na", "6a", 0, 0, 0.25], ["Sr", "18e", 0.3475, 0, 0.25], ["Bi", "6b", 0, 0, 0], ["O", "36f", 0.032, 0.1888, 0.397]]}}, "values": {"formation_energy_eV_per_atom": -2.334, "energy_above_hull_meV_per_atom": 0, "cohesive_energy_eV_per_atom": 4.68, "band_gap_eV": 2.52, "gap_is_direct": false, "least_direct_gap_eV": 2.72, "density_g_per_cm3": 5.84, "volume_Å3_per_atom": 15.27, "magnetic_order": "none", "formation_energy_with_spin_orbit_eV_per_atom": -2.294, "band_gap_with_spin_orbit_eV": 2.55, "least_direct_gap_with_spin_orbit_eV": 2.74, "dimensions_of_bonding": 3, "is_polar": false, "nearest_neighbours_Å": {"Bi–O": 2.11, "Na–O": 2.44, "Sr–O": 2.49}, "neighbours": {"Na": "6 O at 2.44 Å [distorted NaO₆ trigonal prism]", "Sr": "8 O (6 at 2.49 to 2.67 and 2 at 2.99 Å)", "Bi": "6 O at 2.11 Å [BiO₆ octahedron]", "O": "1 Bi at 2.11 Å, 1 Na at 2.44 Å and 4 Sr (3 at 2.49 to 2.67 and 1 at 2.99 Å)"}, "shortest_distances_of_other_pairs_Å": {"Na–Bi": 2.93, "Sr–Bi": 3.38, "Na–Sr": 3.49, "Sr–Sr": 3.78}, "lowest_mixture_of_other_formulas": [{"formula": "Sr6Bi2O11", "space_group": "P1", "share_of_atoms": 0.576, "formation_energy_eV_per_atom": -2.376, "structure_is_by_analogy": true}, {"formula": "Na3BiO4", "space_group": "P2/c", "share_of_atoms": 0.242, "formation_energy_eV_per_atom": -1.527, "structure_is_from": "the Materials Project"}, {"formula": "SrO", "space_group": "Fm-3m", "share_of_atoms": 0.182, "formation_energy_eV_per_atom": -2.976, "structure_is_from": "the Materials Project"}], "energy_above_that_mixture_meV_per_atom": -55}, "notes_on_the_results": {"notes": ["Through its 6 O, Na shares faces with 2 Bi, edges with 9 Sr, and corners with 6 Sr. Through its 8 O, Sr shares faces with 4 Sr and 2 Bi, edges with 3 Na and 4 Sr, and corners with 2 Na, 4 Sr and 2 Bi. Through its 6 O, Bi shares faces with 2 Na and 6 Sr, and corners with 6 Sr.", "The relaxed crystal is itself among the listed phases, one from the Materials Project, and the Materials Project or the COD lists a sample in its space group.", "No moments survive from a start with parallel spins.", "The band gap is indirect, from the zone-boundary point k = (0.5, 0.5, 0) to Γ. The least direct gap lies at Γ. Here k is in the reciprocal axes of the conventional cell."]}, "run_times": {"relaxation_and_ground_state": ["r²SCAN single point, 3 runs (22 atoms): from 9 s (3×3×3 k-mesh) to 19 s (128 k-points) on 4 vCPUs (AMD EPYC), summing to 45 s.", "r²SCAN relaxation (22 atoms, 32 k-points, 4 steps): 18 s on 4 vCPUs (AMD EPYC).", "r²SCAN single point with band energies (22 atoms, 32 k-points, bands at 42 k-points): 10 s on 16 vCPUs (AMD EPYC).", "r²SCAN single point with band energies, 2 runs (22 atoms, 32 k-points): 17 s (bands at 19 k-points) and 20 s (bands at 20 k-points) on 4 vCPUs (AMD EPYC).", "r²SCAN+SOC single point with band energies (22 atoms, 3×3×3 k-mesh, bands at 9 k-points): 16 s on 16 vCPUs (AMD EPYC).", "Together these used 14 vCPU-minutes."]}}